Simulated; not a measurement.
{"formula": "BiSn3Se6", "space_group": "P2_1/m", "property": "one free layer's structure and bands, and the energy to peel it off the crystal", "method": {"name": "r²SCAN+rVV10", "program": "dft", "known_error": "In our tests its exfoliation energies lay within the wide scatter of measurements for three crystals and 35% under the one measurement for a fourth, and of gapless layers only graphene has been compared, whose work function it put 0.3 eV too low."}, "notes": ["Energies are for each Å² that the layer has in the crystal.", "The layer's values leave out spin–orbit coupling.", "The layer was relaxed with about 14 Å of vacuum between its images, keeping its symmetry, and wasn't tested for distortions or unstable vibrations. Its cell is converged to about 0.3% by its stress, with any steps made between relaxations in fixed cells.", "The space group and the ground state are the bulk crystal's, as are the sizes of the errors in the later notes, though their warnings about the method hold for the layer too."], "caution": "Some of these results are doubtful; see the notes after them.", "values": {"exfoliation_energy_meV_per_Å2": 21.1, "exfoliation_energy_meV_per_atom": 57, "exfoliation_energy_without_relaxing_the_layer_meV_per_Å2": 25.7, "layer_band_gap_eV": 0.0, "layer_states_at_fermi_level_per_eV_per_atom": 0.13, "layer_work_function_eV": 4.61, "layer_magnetic_order": "none", "layer_thickness_between_outermost_nuclei_Å": 11.32, "layer_strain_when_freed_percent": {"least": -6.6, "greatest": -0.1}, "layer_spacing_in_the_crystal_Å": 10.11, "shortest_contact_between_layers_Å": 3.35}, "structure": {"free_layer": {"layer_group_in_its_standard_setting": "p2_1/m11", "cell": {"a": 3.896, "b": 13.026, "gamma": 90.0}, "columns": ["element", "x", "y", "height_Å"], "atoms": [["Bi", 0.75, 0.1362, -1.843], ["Bi", 0.25, 0.8638, 1.843], ["Sn", 0.25, 0.062, -5.662], ["Sn", 0.75, 0.8341, -2.492], ["Sn", 0.25, 0.602, -0.93], ["Sn", 0.75, 0.398, 0.93], ["Sn", 0.25, 0.1659, 2.492], ["Sn", 0.75, 0.938, 5.662], ["Se", 0.75, 0.9337, -4.917], ["Se", 0.25, 0.2032, -3.666], ["Se", 0.25, 0.704, -3.334], ["Se", 0.75, 0.4732, -1.692], ["Se", 0.25, 0.9602, -1.414], ["Se", 0.25, 0.2635, -0.007], ["Se", 0.75, 0.7365, 0.007], ["Se", 0.75, 0.0398, 1.414], ["Se", 0.25, 0.5268, 1.692], ["Se", 0.75, 0.296, 3.334], ["Se", 0.75, 0.7968, 3.666], ["Se", 0.25, 0.0663, 4.917]], "relaxed_in": "r²SCAN+rVV10"}, "bulk_crystal": {"cell": {"a": 11.382, "b": 3.9, "c": 13.359, "beta": 111.9}, "sites": [["Bi", "2e", 0.2165, 0.25, 0.0453], ["Sn", "2e", 0.345, 0.25, 0.4185], ["Sn", "2e", 0.6224, 0.25, 0.1894], ["Sn", "2e", 0.9708, 0.25, 0.733], ["Se", "2e", 0.1059, 0.25, 0.419], ["Se", "2e", 0.207, 0.25, 0.7249], ["Se", "2e", 0.5919, 0.25, 0.4289], ["Se", "2e", 0.6184, 0.25, 0.9794], ["Se", "2e", 0.7174, 0.25, 0.7385], ["Se", "2e", 0.9678, 0.25, 0.1035]], "relaxed_in": "r²SCAN+rVV10", "starting_structure": "a calculated one from the Alexandria database"}}, "ground_state": {"method": "r²SCAN+rVV10", "program": "dft", "energy_above_hull_meV_per_atom": 69, "magnetic_order": "none"}, "notes_on_the_results": {"notes": ["The layer changes its shape when it's freed, with atoms moving by up to 0.6 Å.", "The crystal's layers may have a better stacking, from which peeling would take more, but the search for it didn't settle.", "The shortest contact between the crystal's layers is Sn–Se, which may be partly a chemical bond, unlike those in the van der Waals crystals of our tests."]}, "run_times": {"this_property": ["r²SCAN+rVV10 single point, 12 runs (20 atoms): from 21 s (70 k-points, cell with vacuum) to 3.8 min (392 k-points) on 16 vCPUs, summing to 21 min.", "r²SCAN+rVV10 relaxation in a fixed cell, 7 runs (20 atoms, 56 k-points, cell with vacuum): from 44 s to 2.6 min (both of those: 7 steps) on 16 vCPUs, summing to 14 min.", "r²SCAN+rVV10 single point with band energies (20 atoms, 70 k-points, bands at 69 k-points, cell with vacuum): 2.0 min on 16 vCPUs (Intel Xeon).", "Together these used 9.9 vCPU-hours."]}}